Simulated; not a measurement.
{"formula": "Ba3Te4O11", "space_group": "P-1", "property": "spin–orbit splittings at the band edges", "method": {"name": "r²SCAN with spin–orbit coupling", "program": "dft", "known_error": "In our tests on 11 semiconductors with no atom heavier than tellurium, r²SCAN's split-off energies were typically 5% under the measured ones (in Carrier and Wei, arXiv:cond-mat/0403409), while its gaps are usually too narrow, and its spin splittings have had only one test against measurement (Sakano et al., arXiv:1205.3005)."}, "notes": ["The bands, and so the gap, were made self-consistent with spin–orbit coupling, with no atom moved.", "The crystal has an inversion, which with time reversal keeps every level twofold, so no band's spins are split.", "Coordinates of k are in the reciprocal axes of the conventional cell.", "The remaining notes are on the crystal's structure and ground state.", "The gap in r²SCAN is typically 20 to 30% too narrow, by our tests."], "values": {"r²SCAN_gap_without_the_coupling_eV": 3.68, "r²SCAN_gap_with_the_coupling_eV": 3.66, "valence_top_at": "near k = (0.21, −0.42, 0.33)", "conduction_bottom_at": "near k = (0, 0.33, −0.25)", "valence_spin_splitting_meV": 0, "valence_spin_splitting_coefficient_α_eV_Å": 0, "conduction_spin_splitting_meV": 0, "conduction_spin_splitting_coefficient_α_eV_Å": 0}, "structure": {"cell": {"a": 7.948, "b": 9.518, "c": 10.079, "alpha": 97.93, "beta": 110.9, "gamma": 103.06}, "sites": [["Ba", "2i", 0.1416, 0.4089, 0.1767], ["Ba", "2i", 0.2839, 0.5432, 0.6269], ["Ba", "2i", 0.3097, 0.015, 0.1131], ["Te", "2i", 0.0497, 0.7596, 0.2829], ["Te", "2i", 0.0776, 0.8773, 0.7029], ["Te", "2i", 0.4391, 0.1935, 0.5387], ["Te", "2i", 0.4716, 0.3078, 0.943], ["O", "2i", 0.0039, 0.0573, 0.1535], ["O", "2i", 0.0581, 0.6771, 0.1082], ["O", "2i", 0.0657, 0.602, 0.3721], ["O", "2i", 0.1474, 0.2787, 0.4129], ["O", "2i", 0.2097, 0.7601, 0.8051], ["O", "2i", 0.264, 0.3518, 0.8104], ["O", "2i", 0.334, 0.8658, 0.3606], ["O", "2i", 0.4, 0.3156, 0.1], ["O", "2i", 0.405, 0.1023, 0.8787], ["O", "2i", 0.4612, 0.6075, 0.3608], ["O", "2i", 0.4817, 0.2069, 0.372]], "relaxed_in": "r²SCAN", "starting_structure": "a measured one from the Crystallography Open Database"}, "ground_state": {"method": "r²SCAN", "program": "dft", "energy_above_hull_meV_per_atom": 0, "magnetic_order": "none"}, "notes_on_the_results": {"notes": ["Without the coupling, neither edge is a threefold level that lies clear of the other bands, so no split-off energy is given."]}, "run_times": {"this_property": ["r²SCAN+SOC single point with band energies (36 atoms, 18 k-points, with a search for the band edges over many further k-points): 61 s on 16 vCPUs (AMD EPYC)."]}}